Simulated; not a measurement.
{"title": "Selective deposition: binding and first reactions of Ru(dmbd)(CO)₃ [tricarbonyl(2,3-dimethylbutadiene)ruthenium] on TiN(111), with a full layer of NH in the places of the next N", "notation": "A star marks what is bound to the surface. ·H marks a molecule or ligand that has taken up a hydrogen. dmbd is 2,3-dimethylbutadiene and CO is carbonyl.", "series": [{"series": "Selective deposition: Ru(dmbd)(CO)₃ [tricarbonyl(2,3-dimethylbutadiene)ruthenium] on each surface", "what_changes": "the surface"}, {"series": "Selective deposition: each precursor on TiN(111), with a full layer of NH in the places of the next N", "what_changes": "the precursor"}], "method": {"slab": "The slab was cut from the bulk crystal, with 7 atomic layers, of which 4 are Ti. The lowest 3 are held at the bulk's places. A held layer of O covers its back. For this record DFT relaxed all but the 48 held atoms of the slab's 120 (Ti₄₈N₄₈H₁₂O₁₂), in a periodic cell of 10.35 by 10.35 Å at 120° (0.93 nm²) that is 32.5 Å high.", "dft": "Plane-wave PAW DFT, with a cutoff of 540 eV (around which the plane waves fade out), a 3×3 mesh of k-points shifted from Γ by 0.5 and 0.5 of a step, Gaussian smearing of 0.2 eV and a dipole correction. Each gas is one molecule in a box, at the same cutoff. Structures were converged on r²SCAN+rVV10's own forces, to 0.03 eV/Å unless a doubt says otherwise, by our optimiser, in which a learned potential only chooses the next point. Each energy is then a single point with a search for lower electronic states, magnetic ones included. The values in optB88-vdW, rev-vdW-DF2 and RPBE are such single points on r²SCAN+rVV10's structures, and not those methods' own minima or saddles. RPBE has no dispersion term, so can put a state that dispersion binds, as it does a large adsorbed molecule, far too high.", "search_for_poses": "Poses of the whole molecule were proposed by the learned potential PET-MAD-S 1.6.0 and another learned potential, from 240 starts and by brief heating. DFT relaxed 6 of the lowest. The bound state is the lowest that stayed whole, of those and of the reactions' own starts, and a lower one may exist.", "search_for_reactions": "The sorts of reaction were chosen by rule, from the molecule's groups and the face's sites. Each was searched with the potential PET-MAD (PET-MAD-S 1.6, learned from r²SCAN without spin), with D3(BJ) added, from many docked starts at a few sites of each kind and from the lowest poses, by climbing from half-made bonds and by driving them. DFT followed the likeliest paths of the likeliest sorts, going by their tops and by how firmly their products are held. A product is its own path's, and a lower one may lie at another site. A saddle has a negative curvature in DFT, and was followed down on both sides. No barrier was searched for between the gas, the bound state and a path's own start. A lower path, or another reaction altogether, may exist.", "warnings": "The optimiser's points go through the program's interface for dynamics, which can warn of a trajectory's energy whenever the search jumps to an unrelated structure. A real change of electronic state at a given structure shows against its single point, and is then listed as a doubt.", "states": "All of these are r²SCAN+rVV10's, unless a key names another method. An atom's number is its place in the cell, and a bonded neighbour is any atom within about 1.3 times the sum of the covalent radii, which at a saddle can be a mere contact. Energies count from the surface before the step, with any arriving gas far away. An imaginary wavenumber is from DFT's curvature along a direction that the optimiser's model gave, so its size is a lower limit. Atoms' moments are Hirshfeld's. Where a molecule has no bound empty level, its LUMO is a state of its box. The dipole is the whole cell's, and is positive where its positive end is on top. Lists of vibrations hold the other atoms still, and so can give a smaller imaginary one. Positions are those of the molecule and the atoms that hold it, with the vacuum along +z."}, "known_errors": ["This method's transition states missed our check against measurements: r²SCAN+rVV10 put 18 of 19, mostly of small molecules on silicon and metals, lower against the gas than experiments do, and was off by 0.38 eV on average (76% of their mean size, or 3.7 decades in a rate at 250 °C), and rev-vdW-DF2 by 0.30 eV (59%). A second check judged r²SCAN+rVV10's mean errors by pass marks that we fixed beforehand. Its measurements are mostly of small molecules, and its desorptions mostly of weakly bound ones, near 200 K. The 55 free-energy barriers to desorption from metals were 22% off, mostly too high, which passes, but is no better than guessing one value for all (rev-vdW-DF2 was 30% off, mostly too low, and misses). Without Au and Ag r²SCAN+rVV10's error is 32%, which would miss. The 31 on bare oxides and graphite were 18% off, which passes (rev-vdW-DF2 was 29% off, and misses). The 20 prefactors of desorption were 1.5 decades off, mostly too high, which only just passes, but is no better than guessing one value for all. The 16 free-energy barriers to a first reaction on metals were 26% off, mostly too low, which misses (rev-vdW-DF2 was 26% off, mostly too low, and misses). The 14 free-energy barriers to a layer's decomposition on metals were 51% off, mostly too high, which misses, and is no better than guessing one value for all (rev-vdW-DF2 was 50% off, and misses). The worst was four times too high, in a perfect layer that left its fragments no free site, and 3 more layers gave no value. The 10 chances that a precursor reacts at a collision were 4.2 decades off, too high in 8, which misses, and is no better than guessing one value for all (rev-vdW-DF2 was 4.0 decades off, too high in 8, and misses). About half of those references are our estimates from the dose that saturates a face, whereas the calculation is for its best site. The 12 chances that H₂ or CH₄ reacts at a collision with a metal were 1.6 decades off, too high in 12, which passes (rev-vdW-DF2 was 1.0 decades off, too high in 10, and passes). The 43 full layers' densities were 27% off, which misses. On metals the outcome was right for 42 of 43 molecules that react on heating, and 18 of 27 that leave whole, which misses. Another 5 of its slowest cases hadn't ended. No rate was checked for a precursor of Mo, Ru or Hf, on a native oxide, or for any precursor on a layer.", "In r²SCAN+rVV10, 39 bound states moved by 0.02 eV on average (1% of the binding), and by 0.2 eV at most. The tops of 34 fastest reactions moved by 0.11 eV (11% of the barrier): four were lower by 0.1 to 0.5 eV, and three were higher, the worst by 0.8 and 1.2 eV. Once a slower reaction's top fell by 0.5 eV, which made it the fastest. Both searches share their potentials and their rules for sites, so they can miss the same path.", "Outside the rates, energies are electronic ones, extrapolated to no smearing, with no zero-point, thermal or entropy terms and no spin–orbit coupling. They hold for this slab and coverage, and the slab's size wasn't varied for this case.", "The face is one ideal slab, without steps, defects or impurities other than any that its description names, and it carries one such molecule in each cell.", "These are calculated steps on ideal slabs, and no forecast of whether or where a film grows, even where the methods agree. A rule that we built on such steps called 22 of 50 published cases of selective deposition rightly (44%), where always saying “no selectivity” gets 25."], "doubts": ["The full, ordered layer is an idealised ending."], "binding": {"value": {"quantity": "adsorption energy, which is negative where it binds. With its sign turned it's the barrier to desorption, if none lies in the way of adsorption", "eV": {"r²SCAN+rVV10": -0.67, "optB88-vdW": -0.77, "rev-vdW-DF2": -0.55, "RPBE": 0.35}, "agreement": "The slab's 3 methods with dispersion agree on the sign, and span 0.22 eV, or 33% of r²SCAN+rVV10's value. RPBE, without dispersion, has the opposite sign to r²SCAN+rVV10."}, "relaxed_poses_above_the_lowest_in_r²SCAN+rVV10_eV": "0.00, 0.00, 0.02, 0.04, 0.04, 0.21. These are the relaxations' own energies, before any search for a lower magnetic state.", "held_by": "1 hydrogen bond between its O and the face's H", "shortest_distances_Å": {"its O to the face's H": 2.28}, "states": {"the surface alone": {"bonded_neighbours_Å": {"H90": "N89 1.01", "H104": "N103 1.01"}, "bader_charges_e": {"H90": 0.35, "H104": 0.35}, "work_function_eV": 2.49, "dipole_e_Å": 1.76}, "the free molecule": {"bonded_neighbours_Å": {"Ru121": "C140 1.91, C138 1.91, C142 1.91, C127 2.20, C122 2.20, C125 2.21, C123 2.21", "O139": "C138 1.15", "O141": "C140 1.15"}, "bader_charges_e": {"Ru121": 0.87, "O139": -1.19, "O141": -1.19}, "homo_lumo_gap_eV": {"r²SCAN+rVV10": 4.22}}, "the bound molecule": {"bonded_neighbours_Å": {"H90": "N89 1.01", "H104": "N103 1.01", "Ru121": "C140 1.91, C138 1.91, C142 1.91, C127 2.20, C122 2.20, C125 2.22, C123 2.22", "O139": "C138 1.15", "O141": "C140 1.15"}, "bader_charges_e": {"H90": 0.38, "H104": 0.38, "Ru121": 0.86, "O139": -1.21, "O141": -1.21, "sum over the atoms from the gas": -0.03}, "work_function_eV": 2.74, "dipole_e_Å": 1.63}}, "vibrations": {"method": "r²SCAN+rVV10, harmonic, with imaginary wavenumbers written as negative", "moving_atoms": "C9H10O3Ru", "zero_point_energy_less_the_reactants_eV": 0.02, "wavenumbers_per_cm": [3194, 3193, 3118, 3114, 3112, 3110, 3073, 3072, 3000, 2999, 2089, 2037, 2002, 1512, 1500, 1496, 1494, 1479, 1464, 1436, 1403, 1397, 1349, 1276, 1203, 1047, 1046, 1017, 1002, 1001, 948, 934, 922, 824, 794, 730, 626, 588, 570, 534, 510, 508, 490, 479, 464, 460, 454, 449, 436, 399, 385, 356, 338, 245, 234, 188, 180, 99, 97, 84, 78, 73, 71, 44, 43, 33, 20, 15, -5]}, "positions_Å": "N89 -5.18 11.95 15.35; H90 -5.18 11.94 16.36; N103 -5.17 5.98 15.35; H104 -5.17 5.99 16.36; Ru121 -3.40 9.05 20.01; C122 -1.90 7.67 20.87; C123 -1.33 8.30 19.71; C124 -0.84 7.48 18.55; C125 -1.30 9.72 19.70; C126 -0.78 10.52 18.55; C127 -1.85 10.37 20.87; H128 -2.06 6.60 20.81; H129 -1.64 8.03 21.86; H130 -1.30 6.49 18.56; H131 -1.03 7.93 17.58; H132 0.25 7.33 18.64; H133 -0.99 10.07 17.58; H134 0.31 10.63 18.64; H135 -1.21 11.53 18.56; H136 -1.97 11.44 20.81; H137 -1.60 10.01 21.86; C138 -4.27 7.66 19.03; O139 -4.78 6.79 18.49; C140 -4.22 10.47 19.05; O141 -4.71 11.37 18.52; C142 -4.53 9.06 21.55; O143 -5.17 9.06 22.50"}, "reactions": [{"sort": "loss of its CO to the gas", "equation": "Ru(dmbd)(CO)₃ → Ru(dmbd)(CO)₂* + CO", "reacting_bonds": {"where_the_path's_search_began": "at an NH bonded to three Ti", "bonds_to_break": ["Ru121–C140"], "pairs_that_the_search_drew_together": ["Ru121–H98", "Ru121–N97"], "bonds_free_to_break_or_stay": ["N97–H98"]}, "outcome": "One saddle was found on the path.", "doubts": ["Some of these results are doubtful; see the notes after them."], "values": [{"quantity": "barrier, from the bound molecule to the highest saddle", "eV": {"r²SCAN+rVV10": 1.66, "optB88-vdW": 1.48, "rev-vdW-DF2": 1.6, "RPBE": 1.67}, "agreement": "The slab's 3 methods with dispersion span 0.18 eV, or 11% of r²SCAN+rVV10's value."}, {"quantity": "energy of the highest saddle, from the reactants apart", "eV": {"r²SCAN+rVV10": 0.98, "optB88-vdW": 0.71, "rev-vdW-DF2": 1.05, "RPBE": 2.02}, "agreement": "The slab's 3 methods with dispersion agree on the sign, and span 0.34 eV, or 35% of r²SCAN+rVV10's value. RPBE, without dispersion, has the same sign as r²SCAN+rVV10."}, {"quantity": "reaction energy with all the products on the surface, from the reactants apart", "eV": {"r²SCAN+rVV10": 0.8, "optB88-vdW": 0.53, "rev-vdW-DF2": 0.88, "RPBE": 1.93}, "agreement": "The slab's 3 methods with dispersion agree on the sign, and span 0.35 eV, or 44% of r²SCAN+rVV10's value. RPBE, without dispersion, has the same sign as r²SCAN+rVV10."}, {"quantity": "reaction energy with the by-product in the gas, from the reactants apart", "eV": {"r²SCAN+rVV10": 1.02, "optB88-vdW": 0.8, "rev-vdW-DF2": 1.07, "RPBE": 1.82}, "agreement": "The slab's 3 methods with dispersion agree on the sign, and span 0.27 eV, or 26% of r²SCAN+rVV10's value. RPBE, without dispersion, has the same sign as r²SCAN+rVV10."}, {"quantity": "desorption energy of the by-product, which includes the surface's relaxation afterwards, with no barrier searched for", "eV": {"r²SCAN+rVV10": 0.21, "optB88-vdW": 0.28, "rev-vdW-DF2": 0.2, "RPBE": -0.11}, "agreement": "The slab's 3 methods with dispersion agree on the sign, and span 0.08 eV, or 38% of r²SCAN+rVV10's value. RPBE, without dispersion, has the opposite sign to r²SCAN+rVV10."}], "states": [{"state": "the path's start", "is": "a minimum", "energy_eV": -0.67, "lengths_Å": {"Ru121–C140": 1.91, "Ru121–H98": 4.39, "Ru121–N97": 5.23, "N97–H98": 1.01}, "bonded_neighbours_Å": {"N97": "H98 1.01, Ti79 2.02, Ti83 2.03, Ti82 2.03", "H98": "N97 1.01", "Ru121": "C142 1.91, C140 1.91, C138 1.91, C127 2.20, C122 2.20, C123 2.23, C125 2.23", "C140": "O141 1.15, Ru121 1.91"}, "bader_charges_e": {"N97": -1.45, "H98": 0.37, "Ru121": 0.86, "C140": 0.98, "sum over the atoms from the gas": -0.03}, "work_function_eV": 2.64, "dipole_e_Å": 1.68}, {"state": "the saddle", "is": "a saddle", "energy_eV": 0.98, "lengths_Å": {"Ru121–C140": 3.42, "Ru121–H98": 3.64, "Ru121–N97": 4.47, "N97–H98": 1.02}, "imaginary_wavenumber_per_cm": 36, "bonded_neighbours_Å": {"N97": "H98 1.02, Ti79 2.02, Ti82 2.02, Ti83 2.03", "H98": "N97 1.02", "Ru121": "C138 1.86, C142 1.88, C122 2.12, C123 2.20, C127 2.24, C125 2.25", "C140": "O141 1.13"}, "bader_charges_e": {"N97": -1.46, "H98": 0.38, "Ru121": 0.71, "C140": 1.16}, "work_function_eV": 3.52, "dipole_e_Å": 1.23}, {"state": "the path's end", "is": "a minimum", "energy_eV": 0.8, "lengths_Å": {"Ru121–C140": 5.33, "Ru121–H98": 3.0, "Ru121–N97": 3.89, "N97–H98": 1.02}, "bonded_neighbours_Å": {"N97": "H98 1.02, Ti82 2.02, Ti79 2.03, Ti83 2.04", "H98": "N97 1.02", "Ru121": "C138 1.86, C142 1.88, C122 2.12, C123 2.19, C127 2.23, C125 2.25", "C140": "O141 1.13"}, "bader_charges_e": {"N97": -1.45, "H98": 0.36, "Ru121": 0.71, "C140": 1.21}, "work_function_eV": 3.19, "dipole_e_Å": 1.39}, {"state": "the surface after the step", "is": "a minimum", "lengths_Å": {"Ru121–H98": 3.0, "Ru121–N97": 3.9, "N97–H98": 1.02}, "bonded_neighbours_Å": {"N97": "H98 1.02, Ti82 2.02, Ti79 2.02, Ti83 2.04", "H98": "N97 1.02", "Ru121": "C138 1.87, C142 1.87, C122 2.11, C123 2.20, C127 2.23, C125 2.26"}, "bader_charges_e": {"N97": -1.45, "H98": 0.36, "Ru121": 0.71}, "work_function_eV": 3.2, "dipole_e_Å": 1.39}, {"state": "the leaving gas", "is": "a molecule of CO", "bonded_neighbours_Å": {"C140": "O141 1.13"}, "bader_charges_e": {"C140": 1.21}, "homo_lumo_gap_eV": {"r²SCAN+rVV10": 7.82}}], "vibrations_at_its_top": {"method": "r²SCAN+rVV10, harmonic, with imaginary wavenumbers written as negative", "moving_atoms": "C9H10O3Ru", "zero_point_energy_less_the_reactants_eV": -0.07, "wavenumbers_per_cm": [3194, 3166, 3114, 3104, 3092, 3088, 3067, 3065, 3002, 3000, 2119, 2000, 1928, 1510, 1505, 1497, 1487, 1471, 1465, 1439, 1402, 1394, 1352, 1271, 1202, 1049, 1035, 1029, 1009, 1002, 994, 921, 880, 818, 751, 728, 615, 587, 579, 534, 515, 498, 497, 474, 457, 434, 422, 399, 345, 328, 198, 189, 183, 168, 142, 120, 109, 90, 86, 81, 72, 60, 52, 45, 37, 31, 21, 13, -45]}, "positions_Å": {"the saddle": "Ti79 0.86 7.47 14.30; Ti82 3.45 5.98 14.30; Ti83 3.45 8.96 14.29; N97 2.58 7.47 15.36; H98 2.59 7.49 16.37; Ru121 1.80 9.69 19.16; C122 0.36 10.24 20.61; C123 -0.30 9.33 19.70; C124 -1.54 9.72 18.95; C125 0.32 8.05 19.58; C126 -0.16 7.03 18.59; C127 1.51 7.80 20.32; H128 -0.01 11.26 20.61; H129 0.67 9.90 21.59; H130 -1.57 10.80 18.81; H131 -1.61 9.25 17.96; H132 -2.44 9.44 19.51; H133 -0.56 7.47 17.67; H134 -0.95 6.43 19.04; H135 0.66 6.36 18.32; H136 2.04 6.88 20.09; H137 1.61 8.14 21.34; C138 1.61 11.39 18.42; O139 1.44 12.50 18.14; C140 4.12 7.34 18.24; O141 5.18 7.51 18.58; C142 3.53 10.04 19.80; O143 4.55 10.27 20.29", "the surface after the step": "Ti79 0.86 7.47 14.30; Ti82 3.44 5.98 14.31; Ti83 3.45 8.97 14.26; N97 2.59 7.48 15.36; H98 2.64 7.62 16.36; Ru121 2.78 9.60 18.62; C122 2.47 9.46 20.71; C123 1.51 8.57 20.09; C124 0.03 8.75 20.32; C125 2.05 7.56 19.26; C126 1.16 6.63 18.49; C127 3.46 7.52 19.07; H128 2.07 10.33 21.23; H129 3.36 9.05 21.19; H130 -0.18 9.77 20.63; H131 -0.57 8.53 19.44; H132 -0.31 8.09 21.12; H133 0.26 7.12 18.11; H134 0.84 5.81 19.14; H135 1.69 6.19 17.65; H136 3.83 6.84 18.31; H137 4.14 7.65 19.91; C138 1.82 11.19 18.46; O139 1.23 12.19 18.40; C142 4.47 10.38 18.43; O143 5.53 10.86 18.48"}, "notes_on_the_results": {"doubts": ["Its product is a neutral RuC₈H₁₀O₂ with no bond to the face, which could desorb. That wasn't calculated, so its rate isn't that of anything's staying, and leaves out any escape before that product falls back.", "At the saddle none of the step's own bonds is clearly forming or breaking: each is either well beyond a bond's length or little changed by the unstable mode, in which C140 moves most. So it's either a very loose saddle or that of another motion on the way, such as a group's turning. Values that rest on it are this path's, and a better path may lie lower."]}}, {"sort": "addition of the face's N–H to its dmbd ligand and its Ru", "equation": "N–H* + Ru(dmbd)(CO)₃ → N–Ru(CO)₃(dmbd·H)*", "reacting_bonds": {"where_the_path's_search_began": "at an NH bonded to three Ti, with that group's own hydrogen", "bonds_to_form": ["H98–C122", "Ru121–N97"], "bonds_to_break": ["N97–H98"], "bonds_free_to_break_or_stay": ["Ru121–C122"]}, "outcome": "Two saddles were found on the path. The product has a lower form, which a learned potential found and DFT relaxed, and the way to it wasn't calculated. The reaction energy is that form's.", "doubts": ["Some of these results are doubtful; see the notes after them."], "values": [{"quantity": "barrier, from the bound molecule to the highest saddle", "eV": {"r²SCAN+rVV10": 2.12, "optB88-vdW": 2.06, "rev-vdW-DF2": 2.12, "RPBE": 2.86}, "agreement": "The slab's 3 methods with dispersion span 0.06 eV, or 3% of r²SCAN+rVV10's value."}, {"quantity": "energy of the highest saddle, from the reactants apart", "eV": {"r²SCAN+rVV10": 1.45, "optB88-vdW": 1.29, "rev-vdW-DF2": 1.57, "RPBE": 3.21}, "agreement": "The slab's 3 methods with dispersion agree on the sign, and span 0.28 eV, or 19% of r²SCAN+rVV10's value. RPBE, without dispersion, has the same sign as r²SCAN+rVV10."}, {"quantity": "reaction energy with all the products on the surface, from the reactants apart", "eV": {"r²SCAN+rVV10": 0.53, "optB88-vdW": 0.48, "rev-vdW-DF2": 0.81, "RPBE": 1.93}, "agreement": "The slab's 3 methods with dispersion agree on the sign, and span 0.33 eV, or 62% of r²SCAN+rVV10's value. RPBE, without dispersion, has the same sign as r²SCAN+rVV10."}], "notes": ["Where two minima follow each other on the path, the saddle between them wasn't located. They can differ in conformation or in bonding."], "states": [{"state": "saddle 2", "is": "a saddle", "energy_eV": 1.45, "lengths_Å": {"H98–C122": 1.46, "Ru121–N97": 3.14, "N97–H98": 1.47, "Ru121–C122": 2.32}, "angles_deg": {"N97–H98–C122": 151, "Ru121–C122–H98": 60, "H98–N97–Ru121": 31, "C122–Ru121–N97": 60}, "imaginary_wavenumber_per_cm": 1392, "bonded_neighbours_Å": {"N97": "Ti83 1.98, Ti82 1.99, Ti79 1.99", "H98": "none", "Ru121": "C140 1.87, C142 1.88, C138 1.93, C127 2.17, C122 2.32", "C122": "H128 1.10, H129 1.10, C123 1.50, Ru121 2.32"}, "bader_charges_e": {"N97": -1.44, "H98": 0.27, "Ru121": 0.87, "C122": -0.28, "sum over the atoms from the gas": -0.4}, "moments_muB": {"cell": 0.53, "N97": 0.01, "H98": 0.01, "Ru121": 0.27, "C122": 0.0}, "work_function_eV": 4.08, "dipole_e_Å": 0.94, "other_bonds_since_the_reactants": "Ru121–C123 and Ru121–C125 parted"}, {"state": "the settled product", "bonded_neighbours_Å": {"N97": "Ti79 1.98, Ti83 1.98, Ti82 1.99, Ru121 2.31", "H98": "C122 1.09", "Ru121": "C140 1.87, C142 1.88, C138 1.92, C127 2.22, N97 2.31", "C122": "H98 1.09, H128 1.09, H129 1.10, C123 1.50"}, "bader_charges_e": {"N97": -1.49, "H98": -0.03, "Ru121": 0.89, "C122": 0.03}, "moments_muB": {"cell": 0.88, "N97": 0.01, "H98": 0.0, "Ru121": 0.47, "C122": 0.0}, "work_function_eV": 4.18, "dipole_e_Å": 0.89}], "notes_on_the_results": {"doubts": ["A lower electronic state turned up at the path's end, and was relaxed there. The path itself was followed in a higher one.", "In saddle 2 the molecule comes within 2.8 Å of its periodic image, so the values are those of a crowded layer.", "The single point of saddle 2 has a force of 0.12 eV/Å, where the run that made its structure had 0.03. That run had no spin, and the single point has moments.", "The single point of intermediate 2 has a force of 0.14 eV/Å, where the run that made its structure had 0.03. That run had no spin, and the single point has moments."]}}], "rates": {"about": "Rates are by transition-state theory, from each named method's energies on r²SCAN+rVV10's structures, with a value for each temperature. The spread is the range of the methods' logarithms. rev-vdW-DF2 and optB88-vdW are close kin, so their agreement shows little. Gases are ideal, with their translation, rigid rotation, symmetry number and spin. Calculated vibrations are r²SCAN+rVV10's harmonic ones, of the whole molecule and of the surface's light atoms that it engages. A small imaginary one counts as real, and any under 50 cm⁻¹ is raised to that. Estimated vibrations come from a rule of ours, which turns a gas's rigid motions into soft vibrations and is fitted to calculated ones, so their prefactors are only typical ones. On 919 calculated states, most of them outside that fit, it misses the free energy's thermal part by 12% on average (about 13-fold in a rate at 280 °C), and by far more with bulky ligands, so it's shifted to match a like calculated state where there is one. Every site is taken to cover 0.2 nm², to match the calculated one, to ignore its neighbours and to trap each molecule that strikes it while it's empty. Desorption follows from that by detailed balance. “At once” marks a constant over kT/h, about 10¹³ s⁻¹, where this theory fails and no spread is given. A reaction's rate is how fast an unreacted site is converted for good, if that were its only reaction. A product can fall back until its by-product leaves, or until a further step uses it up, which is assumed to take a second. Only the time that a site spends unreacted is counted, so a rate can exceed that step's. The rate includes the wait for a molecule, so it can't exceed the collisions, and methods that all reach that limit may still differ on the barrier. Tunnelling, other conformers and a weakly bound molecule's free gliding are left out, so the spread isn't the whole error. These are single steps on an ideal face, and not rates of growth.", "celsius": [150, 250, 350, 450], "gas_pressure_Pa": 10, "log10_collisions_with_a_site_per_second": [4.2, 4.1, 4.1, 4.1], "the_whole_molecule": {"vibrations": "calculated", "entropy_of_adsorption_J_per_mol_K_at_250_C_and_1_bar": -194, "desorption": {"log10_prefactor_per_second_at_250_C": 18.1, "arrhenius_activation_energy_eV_at_250_C": {"r²SCAN+rVV10": 0.56, "optB88-vdW": 0.67}, "log10_rate_constant_per_second": {"r²SCAN+rVV10": [11.3, 12.6, "at once", "at once"], "rev-vdW-DF2": [12.8, "at once", "at once", "at once"], "optB88-vdW": [10.1, 11.7, 12.7, "at once"], "spread": [2.7, null, null, null]}}, "log10_share_of_sites_taken_if_it_did_not_react": {"r²SCAN+rVV10": [-7.1, -8.5, -9.4, -10.0], "rev-vdW-DF2": [-8.6, -9.7, -10.4, -10.9], "optB88-vdW": [-5.9, -7.5, -8.6, -9.3], "spread": [2.7, 2.2, 1.8, 1.6]}}, "reactions": [{"equation": "Ru(dmbd)(CO)₃ → Ru(dmbd)(CO)₂* + CO", "vibrations": "calculated", "over_its_transition_state_from_the_bound_molecule": {"log10_prefactor_per_second_at_250_C": 14.4, "arrhenius_activation_energy_eV_at_250_C": {"r²SCAN+rVV10": 1.62, "rev-vdW-DF2": 1.57, "optB88-vdW": 1.45}, "log10_rate_constant_per_second": {"r²SCAN+rVV10": [-4.9, -1.2, 1.3, 3.1], "rev-vdW-DF2": [-4.3, -0.7, 1.7, 3.5], "optB88-vdW": [-2.9, 0.4, 2.7, 4.3], "spread": [2.0, 1.6, 1.4, 1.2]}}, "log10_reverse_rate_constant_per_second": {"r²SCAN+rVV10": [9.4, 9.8, 10.1, 10.3], "rev-vdW-DF2": [9.5, 9.9, 10.2, 10.4], "optB88-vdW": [9.3, 9.8, 10.1, 10.3], "spread": [0.2, 0.1, 0.1, 0.1]}, "desorption_of_its_by_product": {"log10_prefactor_per_second_at_250_C": 13.8, "arrhenius_activation_energy_eV_at_250_C": {"r²SCAN+rVV10": 0.12, "rev-vdW-DF2": 0.11, "optB88-vdW": 0.19}, "log10_rate_constant_per_second": {"r²SCAN+rVV10": [12.3, 12.6, 12.8, 12.9], "rev-vdW-DF2": [12.5, 12.8, 12.9, 13.0], "optB88-vdW": [11.6, 12.0, 12.3, 12.5], "spread": [0.9, 0.8, 0.6, 0.5]}}, "log10_chance_that_a_colliding_molecule_reacts_before_it_leaves": {"r²SCAN+rVV10": [-16.2, -13.9, -12.2, -11.0], "rev-vdW-DF2": [-17.0, -14.5, -12.7, -11.4], "optB88-vdW": [-13.0, -11.2, -10.0, -9.1], "spread": [4.0, 3.3, 2.7, 2.3]}, "log10_rate_per_site_per_second_if_it_were_the_only_reaction": {"r²SCAN+rVV10": [-12.0, -9.7, -8.1, -6.9], "rev-vdW-DF2": [-12.9, -10.4, -8.6, -7.4], "optB88-vdW": [-8.8, -7.1, -5.9, -5.0], "spread": [4.1, 3.3, 2.7, 2.4]}}, {"equation": "N–H* + Ru(dmbd)(CO)₃ → N–Ru(CO)₃(dmbd·H)*", "note": "By r²SCAN+rVV10 at 150 °C its product mostly falls back, so its rate rests on the assumed further step, and would be higher if that is quicker.", "vibrations": "calculated and estimated", "over_its_transition_state_from_the_bound_molecule": {"log10_prefactor_per_second_at_250_C": 14.4, "log10_rate_constant_per_second": {"r²SCAN+rVV10": [-9.8, -5.2, -2.0, 0.2], "rev-vdW-DF2": [-9.8, -5.2, -2.0, 0.2], "optB88-vdW": [-9.1, -4.6, -1.6, 0.7], "spread": [0.7, 0.6, 0.4, 0.5]}}, "log10_rate_per_site_per_second_if_it_were_the_only_reaction": {"r²SCAN+rVV10": [-19.2, -18.0, -17.2, -16.5], "rev-vdW-DF2": [-22.5, -20.7, -19.4, -18.5], "optB88-vdW": [-18.6, -17.5, -16.7, -16.2], "spread": [3.9, 3.2, 2.7, 2.3]}}]}, "run_times": ["placing of the adsorbate's starts, by geometry alone: 5 s on 4 vCPUs (AMD EPYC).", "relaxations with a learned potential, and not DFT, 2 runs (143 atoms): 2 to 43 s each on one shared H100.", "anneals by molecular dynamics, and relaxations with a learned potential, and not DFT, 3 runs (141 to 143 atoms): 46 to 67 s each on one shared H100.", "search for poses with the learned potential PET-MAD-S 1.6.0 and D3 (143 atoms): 2,456 s on 16 vCPUs (AMD EPYC).", "r²SCAN+rVV10 relaxation, with the learned potential PET-MAD choosing the steps, 12 runs (120 to 143 atoms): 141 to 2,450 s each on 16 vCPUs (AMD EPYC, Intel Xeon).", "r²SCAN+rVV10 single point, with a search for lower electronic states, 16 runs (120 to 143 atoms): 814 to 4,681 s each on 16 vCPUs (AMD EPYC, Intel Xeon).", "r²SCAN+rVV10 relaxation of a molecule in the DFT code, with the learned potential PET-MAD choosing the steps (23 atoms): 43 s on 16 vCPUs (AMD EPYC).", "r²SCAN+rVV10 single point of a molecule in the DFT code, with a search for lower electronic states (23 atoms): 45 s on 16 vCPUs (AMD EPYC).", "search for the step's paths with the learned potential PET-MAD and D3(BJ), 2 runs (143 atoms): 7,295 to 9,272 s each on 16 vCPUs (AMD EPYC).", "r²SCAN+rVV10 search for saddles and their ends in the DFT code, with the learned potential PET-MAD choosing the steps, 2 runs (143 atoms): 11,836 to 26,226 s each on 32 vCPUs (AMD EPYC).", "r²SCAN+rVV10 search for saddles and their ends in the DFT code, with the learned potential PET-MAD choosing the steps (143 atoms): 9,487 s on 16 vCPUs (Intel Xeon).", "r²SCAN+rVV10 relaxation, with the learned potential PET-MAD choosing the steps, 2 runs (143 atoms): 599 to 673 s each on 32 vCPUs (AMD EPYC).", "r²SCAN+rVV10 single point, with a search for lower electronic states, 2 runs (143 atoms): 386 to 495 s each on 32 vCPUs (AMD EPYC).", "rev-vdW-DF2 single point, with a search for lower electronic states (143 atoms): 714 s on 32 vCPUs (Intel Xeon).", "optB88-vdW single point, with a search for lower electronic states (143 atoms): 474 s on 32 vCPUs (AMD EPYC).", "RPBE single point, with a search for lower electronic states (143 atoms): 295 s on 32 vCPUs (AMD EPYC).", "rev-vdW-DF2 single point of a molecule in the DFT code, with a search for lower electronic states (23 atoms): 19 s on 16 vCPUs (AMD EPYC).", "optB88-vdW single point of a molecule in the DFT code, with a search for lower electronic states (23 atoms): 19 s on 16 vCPUs (AMD EPYC).", "RPBE single point of a molecule in the DFT code, with a search for lower electronic states (23 atoms): 17 s on 16 vCPUs (AMD EPYC).", "rev-vdW-DF2 single point, with a search for lower electronic states, 2 runs (120 to 143 atoms): 1,034 to 1,210 s each on 16 vCPUs (Intel Xeon).", "optB88-vdW single point, with a search for lower electronic states, 2 runs (120 to 143 atoms): 1,314 to 1,374 s each on 16 vCPUs (Intel Xeon).", "RPBE single point, with a search for lower electronic states, 2 runs (120 to 143 atoms): 534 to 1,054 s each on 16 vCPUs (Intel Xeon).", "rev-vdW-DF2 single points on 4 structures in the DFT code, with a search for lower electronic states (143 atoms): 3,182 s on 32 vCPUs (Intel Xeon).", "optB88-vdW single points on 4 structures in the DFT code, with a search for lower electronic states (143 atoms): 1,533 s on 32 vCPUs (AMD EPYC).", "RPBE single points on 4 structures in the DFT code, with a search for lower electronic states (143 atoms): 1,255 s on 32 vCPUs (AMD EPYC).", "r²SCAN+rVV10 relaxation of a molecule in the DFT code, with the learned potential PET-MAD choosing the steps (2 atoms): 14 s on 8 vCPUs (AMD EPYC).", "r²SCAN+rVV10 single point of a molecule in the DFT code, with a search for lower electronic states (2 atoms): 31 s on 8 vCPUs (AMD EPYC).", "rev-vdW-DF2 single point of a molecule in the DFT code, with a search for lower electronic states (2 atoms): 49 s on 8 vCPUs (Intel Xeon).", "optB88-vdW single point of a molecule in the DFT code, with a search for lower electronic states (2 atoms): 50 s on 8 vCPUs (Intel Xeon).", "RPBE single point of a molecule in the DFT code, with a search for lower electronic states (2 atoms): 38 s on 8 vCPUs (Intel Xeon).", "rev-vdW-DF2 single points on 4 structures in the DFT code, with a search for lower electronic states (143 atoms): 1,932 s on 16 vCPUs (AMD EPYC).", "optB88-vdW single points on 4 structures in the DFT code, with a search for lower electronic states (143 atoms): 1,573 s on 16 vCPUs (AMD EPYC).", "RPBE single points on 4 structures in the DFT code, with a search for lower electronic states (143 atoms): 3,111 s on 16 vCPUs (Intel Xeon).", "r²SCAN+rVV10 force constants by finite differences in the DFT code, 9 runs (23 to 143 atoms): 676 to 13,671 s each on 16 vCPUs (AMD EPYC, Intel Xeon).", "r²SCAN+rVV10 force constants by finite differences in the DFT code (2 atoms): 68 s on 8 vCPUs (Intel Xeon)."]}